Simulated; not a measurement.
{"formula": "SrNiGe", "space_group": "Pnma", "property": "optical response and colour of a metal", "method": {"name": "r²SCAN", "program": "dft", "known_error": "In our tests on 21 metals, its reflectance near 633 nm missed the measured one by 4 percentage points in the median, but by 19 to 28 in copper, TiN and AuAl₂, and in an earlier test by 38 in VN."}, "notes": ["The spectrum is that of independent particles, without local fields or spin–orbit coupling. The free electrons' damping isn't calculated, but taken as 0.1 eV. The transitions between bands are smeared by 0.1 eV, and their lifetimes, which would smooth peaks and dips, are left out.", "A reflectance is a flat surface's at normal incidence, and the colour is that of its mirror reflection in daylight. They and ε are means over polarisations. The film is free-standing and has that mean ε, and the sunlight is AM1.5G. The sphere is far smaller than the wavelength, and a value for a range is a mean over photon energy.", "The lowest plasmon is taken as the first energy at which ε₁ rises through zero with an ε₂ under 2, or under 5 if that zero is sharp. The strongest peak of energy loss can lie far higher. Over 8 eV ε₁ often grazes zero, so the plasmon can be many eV wide, and another zero could have counted. Its energy hasn't been tested against measurement."], "structure": {"cell": {"a": 5.72, "b": 4.142, "c": 11.416}, "sites": [["Sr", "4c", 0.1199, 0.25, 0.1443], ["Ni", "4c", 0.0992, 0.25, 0.4563], ["Ge", "4c", 0.3656, 0.25, 0.8733]], "relaxed_in": "r²SCAN", "starting_structure": "a measured one from the Crystallography Open Database"}, "values": {"unscreened_plasma_energy_of_free_electrons_eV": 2.44, "least_unscreened_plasma_energy_over_polarisations_eV": 1.59, "polarisation_of_plasmon_and_onset": "along b", "lowest_plasmon_eV": 12.7, "interband_onset_eV": null, "reflectance_percent": {"450 nm": 37, "550 nm": 44, "633 nm": 47, "650 nm": 47}, "permittivity_at_633_nm": {"ε1": -1.4, "ε2": 11}, "interband_ε2": {"0.5 eV": 55, "0.75 eV": 49, "1 eV": 28, "1.25 eV": 20, "1.5 eV": 12, "2 eV": 11, "3 eV": 6.8, "5 eV": 5.1}, "plasmonic_quality_−ε1/ε2_at_633_nm": 0.12, "colour_CIELAB": {"L*": 72, "a*": 1, "b*": 8, "C*": 8}, "sunlight_absorbed_by_an_opaque_piece_percent": 49, "daylight_through_a_10_nm_film_percent": 44, "width_of_hyperbolic_range_eV": 0.0, "absorption_of_a_small_sphere_in_water_um2_per_um3": {"400 to 700 nm": 26, "700 to 1350 nm": 8.1}, "mean_interband_ε2_from_800_to_2500_nm": 33}, "ground_state": {"method": "r²SCAN", "program": "dft", "energy_above_hull_meV_per_atom": 0, "magnetic_order": "none"}, "notes_on_the_results": {"notes": ["The free electrons' plasma energy is 2.44 eV (1.6 along a, 3.0 along b and 2.5 along c). The plasmon is given for light polarised along b, where the crystal conducts best. That polarisation's ε₁ first rises through zero at 0.29 eV, but with an ε₂ of 61 that is too damped to count as a plasmon. The lowest zero that is sharp, or has little loss, is the plasmon at 12.70 eV.", "Up to 8 eV, the mean ε₂ of the transitions between bands has local peaks of 66 at 0.6 eV and 6.9 at 4.5 eV. For light polarised along b, the ε₂ of the transitions between bands is already over 1 at 0.3 eV, the lowest energy that is looked at, so no onset is given. A clear window, in which it stays under 1 just above the plasmon, is looked for only where the plasmon lies under 5 eV.", "At 633 nm, by axis, ε is 1.0 + 13i along a, −6.4 + 12i along b and 1.3 + 9.1i along c. Depending on the polarisation, it reflects 45% along a, 59% along b and 38% along c, a contrast of 21 points.", "The absorption of a small sphere of it in water has no strong, clear peak between 0.5 and 5 eV, but rises to 68 μm² per μm³ by 5 eV. The sphere's plasmon needs ε₁ near −3.5 and a small ε₂.", "From 0.64 eV to 3.09 eV, ε₁ is negative for one polarisation and positive for another, and that is the widest of several such stretches. But to count as hyperbolic it has to be larger in size than ε₂ in both, and no such range is 0.05 eV wide. Within that stretch it comes nearest at 0.96 eV, where ε is 8.0 + 18i along a, −32 + 38i along b and 5.7 + 32i along c."]}, "run_times": {"this_property": ["r²SCAN single point with independent-particle optics (12 atoms, 216 k-points, 117 empty bands): 37 min on 4 vCPUs (AMD EPYC)."]}}